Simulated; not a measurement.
{"formula": "KNiF3", "space_group": "Pm-3m", "property": "the elastic constants, and the bulk, shear and Young's moduli", "method": {"name": "small strains, starting from the crystal as relaxed in PBE+U (U = 6.2 eV on Ni)", "program": "our DFT code", "run_in": "PBE+U", "as_run": ["Our DFT code strained the relaxed crystal, in PBE+U."], "in_general": "The cell is strained slightly along each independent direction, its atoms are relaxed, and the elastic constants are read from the stresses, in the ground state's own method and magnetic order. The moduli are Hill's means for a dense polycrystal at 0 K. They say how a perfect crystal gives at first, and nothing of when it yields or breaks. Our DFT code, VASP or ABINIT gives the forces and stresses, and our own scripts fit the constants to them. Outside our DFT code they also relax the atoms, and they correct VASP's stress for its cutoff."}, "notes": ["Our DFT code strained the relaxed crystal, in PBE+U."], "values": {"bulk_modulus_in_GPa": 71, "shear_modulus_in_GPa": 38, "Young's_modulus_in_GPa": 97}, "structure": {"cell": {"a": 4.099}, "sites": [["K", "1a", 0, 0, 0], ["Ni", "1b", 0.5, 0.5, 0.5], ["F", "3c", 0, 0.5, 0.5]], "relaxed_in": "PBE+U (U = 6.2 eV on Ni)", "starting_structure": "a measured one from the Crystallography Open Database"}, "notes_on_the_results": {"notes": ["Elastic constants in GPa (atoms relaxed under strains of about 1%): C₁₁ = 132, C₁₂ = 40.3, C₄₄ = 34.1.", "A polycrystal, by Hill's mean: bulk modulus 70.8 GPa, shear modulus 38.3 GPa, Young's modulus 97.4 GPa, Poisson's ratio 0.27."]}, "run_times": {"this_calculation": ["Our DFT code, PBE+U relaxation in a fixed cell for the elastic constants, 3 runs (10 atoms, 5×5×5 k-mesh, spin-polarised, 1 step): 4 to 14 s each on 4 vCPUs, summing to 24 s."]}}